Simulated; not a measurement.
{"formula": "LiV3OF11", "space_group": "P2_1", "property": "magnetic ground state among collinear orders", "method": {"name": "r²SCAN+U+rVV10 (U = 1 eV on V)", "program": "dft", "known_error": "On oxides and halides with a U in our tests, it told rightly whether a magnet has a net moment or is an antiferromagnet in 158 of 184, missed measured ordered moments by 0.3 μB on average, and gave an order to 10 of 11 that really have none. Its competing phases and elements may have used any of our builds. Put on one zero, their energies agreed within 0.13 meV per atom in nine of ten, but about one magnetic run in fifty ended in another state."}, "notes": ["The moments are spins alone, and a site's is that within a sphere whose radius is about 0.4 of its atom's shortest bond.", "A label such as V1 counts that element's sites, in the structure's order.", "In our tests on five chlorides and bromides, the gap in r²SCAN with a U was up to 1.5 eV too narrow. We have tested no fluoride, whose gap may be several eV too narrow.", "A U can give moments to a compound with one d electron that really has none, as it does the metal SrVO₃, and VO₂, whose ions really pair."], "caution": "Some of these results are doubtful; see the notes after them.", "values": {"magnetic_order": "antiferromagnetic", "kind_of_order_is_decided_in_this_method": false, "net_moment_μB_per_formula_unit": 0.0, "site_moments_μB": {"V1": [0.78, -0.78], "V2": [0.75, -0.75], "V3": [0.74, -0.74], "O": [0.09, -0.09], "F4": [0.04, -0.04], "F7": [0.04, -0.04], "F8": [0.04, -0.04]}, "list_of_orders": [{"order": "the ground state's order (spins opposed in none of the V1–V3 pairs at 3.44 Å, none at 3.62 Å, all of the V2–V2 pairs at 3.63 Å, none of the V1–V2 pairs at 5.02 Å and all at 5.05 Å)", "energy_meV_per_magnetic_atom": -2.1}, {"order": "spins opposed in none of the V1–V3 pairs at 3.44 Å, none at 3.62 Å, all of the V2–V2 pairs at 3.63 Å, all of the V1–V2 pairs at 5.02 Å and none at 5.05 Å", "energy_meV_per_magnetic_atom": -2.0}, {"order": "parallel spins", "energy_meV_per_magnetic_atom": 0}, {"order": "spins opposed in all of the V1–V3 pairs at 3.44 Å, all at 3.62 Å, all of the V2–V2 pairs at 3.63 Å, none of the V1–V2 pairs at 5.02 Å and all at 5.05 Å", "energy_meV_per_magnetic_atom": 10.9}]}, "structure": {"cell": {"a": 5.307, "b": 4.958, "c": 14.49, "beta": 98.65}, "sites": [["Li", "2a", 0.214, 0, 0.5114], ["V", "2a", 0.0516, 0.2304, 0.6878], ["V", "2a", 0.2497, 0.6999, 0.9998], ["V", "2a", 0.4231, 0.2032, 0.3161], ["O", "2a", 0.1264, 0.0043, 0.2965], ["F", "2a", 0.0485, 0.3035, 0.5562], ["F", "2a", 0.0671, 0.3888, 1.0346], ["F", "2a", 0.1114, 0.0537, 0.7931], ["F", "2a", 0.2284, 0.571, 0.888], ["F", "2a", 0.2437, 0.5094, 0.3549], ["F", "2a", 0.2593, 0.907, 0.6409], ["F", "2a", 0.2697, 0.8258, 0.1121], ["F", "2a", 0.4133, 0.344, 0.2081], ["F", "2a", 0.3851, 0.4009, 0.7131], ["F", "2a", 0.4336, 0.01, -0.0339], ["F", "2a", 0.4665, 0.1087, 0.4406]], "relaxed_in": "r²SCAN+U+rVV10 (U = 1 eV on V)", "starting_structure": "a calculated one from the Materials Project"}, "ground_state": {"method": "r²SCAN+U+rVV10", "program": "dft", "energy_above_hull_meV_per_atom": 32}, "notes_on_the_results": {"notes": ["By their coarse meshes of k-points, the list's energies can be several meV off.", "The crystal's relaxation moved far from the starting structure.", "The magnetic order is undecided, since the lowest states are too close to rank with confidence. One of them has a net moment of 2.0 μB per formula unit, and the values are for another. Spins are parallel out to 3.44 Å, and opposed in all of the V2–V2 pairs at 3.63 Å and in none of the V1–V3 pairs at 3.65 Å. The pairs that O or F bridges at over 140° are V–O–V at 3.44 Å (153°), all parallel; V–F–V at 3.63 Å (140 to 142°), 2/3 opposed; and V–F–V at 3.65 Å (144°), all parallel.", "This is the lowest state found from 56 collinear starts. The list's distances and energies, per V, are from rougher runs with fewer k-points, on one structure close to the final one. With the two compared states relaxed and with the full k-points, this state lies 1.9 meV per V below parallel spins. The list leaves out further states, from +0.1 up.", "The electrons with a U may settle in several states, and this is the lowest that a search found in this cell."]}}